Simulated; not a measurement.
{"formula": "Mg3Pd5", "space_group": "Pbam", "property": "plasma frequency and Fermi velocity", "method": {"name": "r²SCAN", "program": "The DFT code and BoltzTraP2 26.3.1", "known_error": "In our tests on 28 metals, its plasma frequencies missed the measured ones by 13% in the median and were mostly too high, most of all in the magnets Fe and FeSn, at 1.7 and 2.6 times the measured."}, "notes": ["BoltzTraP2 interpolated the bands from 2536 irreducible k-points. The sums over the Fermi surface are at 300 K, without spin–orbit coupling. The plasma frequency is Drude's, unscreened. All electrons are taken to have one mean free path λ, which isn't calculated. Correlations that make electrons heavier are left out."], "values": {"plasma_frequency_eV": 4.46, "rms_fermi_velocity_1e5_m_per_s": 6.42, "resistivity_times_mean_free_path_1e-16_ohm_m2": 17.0, "lowest_plasma_frequency_eV": 3.96, "highest_plasma_frequency_eV": 4.8, "resistivity_times_mean_free_path_along_best_axis_1e-16_ohm_m2": 15.6, "resistivity_times_mean_free_path_along_worst_axis_1e-16_ohm_m2": 20.6}, "structure": {"cell": {"a": 5.453, "b": 10.662, "c": 4.226}, "sites": [["Mg", "2a", 0, 0, 0], ["Mg", "4h", 0.1679, 0.3626, 0.5], ["Pd", "2c", 0, 0.5, 0], ["Pd", "4g", 0.0995, 0.756, 0], ["Pd", "4h", 0.1802, 0.1118, 0.5]], "relaxed_in": "r²SCAN", "starting_structure": "a calculated one from the Materials Project"}, "ground_state": {"method": "r²SCAN", "program": "dft", "energy_above_hull_meV_per_atom": 0, "magnetic_order": "none"}, "notes_on_the_results": {"notes": ["The plasma frequency is 4.80 eV along c, 4.57 along a and 3.96 along b, with a root mean square of 4.46. On their own k-mesh, these sums have 0.28 states per eV and atom at the Fermi level.", "The resistivity times λ is 15.6 × 10⁻¹⁶ Ω m² along c, 15.6 along a and 20.6 along b, with a harmonic mean of 17.0."]}, "run_times": {"this_property": ["r²SCAN single point with band energies, 13 runs (16 atoms, 180 k-points): from 9 s (bands at 64 k-points) to 54 s (bands at 320 k-points) on 16 vCPUs, summing to 6.2 min.", "BoltzTraP2, band interpolation and Boltzmann transport, 5 runs (16 atoms): from 8 s (6 bands, 64 irreducible k-points) to 43 s (7 bands, 2,536 irreducible k-points) on 4 vCPUs (AMD EPYC), summing to 81 s.", "Together these used 1.7 vCPU-hours."]}}